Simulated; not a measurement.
{"material": "anatase TiO₂ with 1 Sn for Ti in 8 formula units, as a (101) film at +2% biaxial strain", "wanted": "its permittivity, soft modes and gap, as a capacitor's dielectric", "series": ["anatase TiO₂ with 1 M for Ti in 8 formula units, as a (101) film at +2% biaxial strain: M changes", "anatase TiO₂ with 1 Sn for Ti in 8 formula units, as a (hkl) film at +2% biaxial strain: the film's plane changes", "anatase TiO₂ with 1 Sn for Ti in 8 formula units, as a (101) film under biaxial strain: the strain changes"], "method": "Plane-wave PAW DFT in VASP 6.6.1 (a patched build, r10), at 0 K and without spin, in a neutral periodic cell, Ti₇SnO₁₆. It has a cutoff of 600 eV, mostly the GW potentials, a correction for Pulay stress, and 8 k-points, moved a quarter of a step off Γ. The learned potential PET-MAD searched for distortions from 33 shaken starts, and PBEsol relaxed its lowest 2 minima and went on from the lowest. Each functional relaxed the atoms and the lattice itself, and went on downhill wherever a vibration at Γ was unstable, alone or with a strain, whose stiffness was taken from the learned potential. So only distortions with this cell's period were tried. The film is a bulk cell with no surfaces, which can stretch and shear out of its plane. Its strain is counted from the stress-free cell's lattice in the same functional, with the shear that its dopants' order gives it, and is positive in tension. Force constants are by central differences: along all 69 directions in PBEsol, and along the soft and polar ones (16 in r²SCAN+rVV10 and 16 in the LDA) in the others, with PBEsol's between the rest. Optical permittivities and Born charges are by perturbation theory, which VASP doesn't have for meta-GGAs. So each permittivity that is labelled r²SCAN+rVV10 has that functional's structure and forces, but PBEsol's optical part and Born charges on that structure. For fields of 1 MV/cm, the atoms are relaxed at fixed strain under the field's forces on their zero-field Born charges, with the symmetry that the field leaves. Gaps are on a finer mesh through Γ. A hybrid's is for the r²SCAN+rVV10 structure, as PBEsol's gap there plus the hybrid's change from it on a coarse mesh. The dielectric-dependent hybrid is PBE0 with its share of exact exchange set to 1 over PBEsol's mean optical permittivity there.", "definitions": "Permittivities are relative and at fixed strain, for one domain with classical ions at 0 K, and have no part from moving walls, hopping defects or carriers. a, b and c are the conventional axes of the ideal anatase structure, as this cell deforms them. Where it shears them, values along a, b and c are along the three perpendicular directions that lie nearest to them. A mean is a third of the trace. A numerical range is for every force constant being 0.1 eV/Å² stiffer or softer, and a permittivity is given as over a value where a direction that carries a dipole is too flat to resolve. The permittivity between two fields is the change in electric displacement over the change in field, each applied to the relaxed cell. An axis's soft mode is the lowest transverse vibration that gives at least a tenth of the ions' permittivity along it, or else the one that gives most. Where several give about a tenth, a slight change in the forces can change which that is. Even with no strain, a film's plane can split equal vibrations, and so their share. A negative frequency is an imaginary one. A polar distortion is one that allows a polarisation which the ions on their ideal sites wouldn't, and may be only a dopant's off-centring. Shifts are from the nearest ideal sites, less the anions' mean shift. Their polarisation has no part from the electrons, and includes that of the atoms that move around a dopant or vacancy, which isn't ferroelectricity. Space groups hold within 0.012 Å, and coordinations are Hoppe's effective ones. A cell's framework is the bonds of the cations on Ti's sites, up to 1.3 times each one's mean length. The cell counts as its phase while it keeps most of the ideal framework's bonds, gains few others, and keeps roughly its shape, so it may be tilted, distorted, or rebuilt around a dopant.", "known_errors": ["Against measurements, where the first method is judged by marks that were set beforehand. In these checks alone, a cell with any polar distortion counts as having a 1/ε of 0, since none of the measured crystals is ferroelectric.", "1/ε of rutile, anatase, SnO₂ and GeO₂ at room temperature, in r²SCAN+rVV10, PBEsol and the LDA: 7 values are off by a mean 27%, 31% and 21%, or with signs −23%, −31% and −19% (mark 20%). That misses.", "1/ε of rutile, titanates and BaZrO₃ under 50 K, in r²SCAN+rVV10, PBEsol and the LDA: 6 values are off by a mean 32%, 49% and 31%, or with signs −27%, −49% and −2.7% (mark 20%). That misses.", "1/ε between undoped oxides or their axes, in r²SCAN+rVV10, PBEsol and the LDA: 20 changes are off by 23%, 24% and 26% of their mean size (mark 50%); the sign is right in 20, 20 and 20 of 20 (mark 80%). That passes. Scored again afterwards, with each polar cell's own permittivity: 20 changes are off by 24%, 26% and 26% of their mean size; the sign is right in 20, 19 and 20 of 20.", "1/ε with doping or alloying, in rutile, perovskites and MgO, where Al in rutile has only a sign, in r²SCAN+rVV10, PBEsol and the LDA: 7 changes are off by 132%, 122% and 136% of their mean size (mark 50%); the sign is right in 8, 5 and 7 of 10 (mark 80%). That misses. Scored again afterwards, with each polar cell's own permittivity: 7 changes are off by 62%, 72% and 63% of their mean size; the sign is right in 8, 6 and 7 of 10.", "Anatase's soft mode under strain, with no measurement on strained rutile, in r²SCAN+rVV10, PBEsol and the LDA: 3 changes are off by 113%, 121% and 62% of their mean size (mark 50%); the sign is right in 3, 3 and 3 of 3 (mark 100%). That misses.", "SrTiO₃'s permittivity between ±1 MV/cm at room temperature, from a fit that is probably extrapolated, and which of two directions in rutile a field lowers more, in r²SCAN+rVV10, PBEsol and the LDA: 1 value is off by 39%, 54% and 17%, or with signs 39%, 54% and 17% (mark 30%); the sign is right in 1, 1 and 1 of 1 (mark 100%). That misses.", "Undoped oxides' soft modes at room temperature, in r²SCAN+rVV10, PBEsol and the LDA: 11 values are off by a mean 17%, 27% and 15%, or with signs −14%, −27% and −9% (mark 15%). That misses.", "Lattice constants from rutile to RuO₂, IrO₂ and SnO₂, in r²SCAN+rVV10, PBEsol and the LDA: 6 changes are off by 10%, 17% and 16% of their mean size (mark 20%); the sign is right in 6, 6 and 6 of 6 (mark 100%). That passes.", "Undoped oxides' lattice constants at room temperature, in r²SCAN+rVV10, PBEsol and the LDA: 12 values are off by a mean 0.2%, 0.3% and 1.2%, or with signs −0.2%, −0.3% and −1.2% (mark 0.5%). That passes.", "Undoped oxides' optical permittivity, which for the first method is PBEsol's on its structure, in r²SCAN+rVV10, PBEsol and the LDA: 7 values are off by a mean 15%, 16% and 15%, or with signs 15%, 16% and 15% (mark 10%). That misses.", "Undoped oxides' gaps, mostly optical ones, in HSE06, the dielectric-dependent hybrid, r²SCAN+rVV10, PBEsol and the LDA: 18 values are off by a mean 8%, 6%, 29%, 42% and 40%, or with signs −2.6%, 3.0%, −29%, −42% and −40% (mark 10%); 11 changes are off by 38%, 20%, 38%, 48% and 43% of their mean size (mark 50%); the sign is right in 10, 11, 10, 9 and 10 of 11 (mark 80%). That passes.", "A ferroelectric cell's permittivity is that of one frozen domain. So a dopant or strain that makes it more polar can lower it here, and yet raise it at room temperature, by bringing the Curie point nearer. No such permittivity has a check against measurements.", "A finer k-mesh moved a soft mode's force constant by up to 0.1 eV/Å² in rutile, anatase and SrTiO₃, which is about 3% of a permittivity of 100, and 30% of one of 1,000. Equivalent axes can differ by as much. Four cases were repeated whole on finer meshes, which moved their gaps by under 1%.", "In the first 63 repeats in Quantum ESPRESSO, with other potentials, PBEsol's 1/ε differed by a median 3%. Soft crystals differed more: KTaO₃'s permittivity was about 330 here and 2,500 there, and BaO's 109 and 75.", "A doped cell is one arrangement, and not an average over them. So the arrangement, and the cell's shape, can decide the sign of a change, and of a trend with the share.", "The learned potential slightly favours polar forms. Of the first 135 cells that were searched again from another seed, two ended lower, by 1 and 4 meV per formula unit. "], "static_permittivity_normal_to_the_film": {"r²SCAN+rVV10": 43.4, "PBEsol": 46.5, "LDA": 38.2}, "static_permittivity_along_a_b_c": {"r²SCAN+rVV10": [48.6, 112, 24.7], "PBEsol": [51.9, 162, 26.0], "LDA": [42.6, 91.0, 23.9]}, "mean_static_permittivity": {"r²SCAN+rVV10": 61.7, "PBEsol": 79.9, "LDA": 52.5}, "optical_permittivity_along_a_b_c": {"PBEsol on the r²SCAN+rVV10 structure": [6.54, 6.25, 5.97], "PBEsol": [6.53, 6.23, 5.96], "LDA": [6.53, 6.26, 5.96]}, "normal to the film": {"static_permittivity's_numerical_range": {"r²SCAN+rVV10": [42.8, 44.0], "PBEsol": [45.7, 47.2], "LDA": [37.8, 38.7]}, "permittivity_between_fields_of_±1_MV_per_cm": {"r²SCAN+rVV10": 43.1, "PBEsol": 46.1, "LDA": 38.0}, "polarisation_gained_in_each_field_uC_per_cm2": {"r²SCAN+rVV10": [3.75, 3.7], "PBEsol": [4.02, 3.96], "LDA": [3.3, 3.26]}, "energy_stored_in_each_field_J_per_cm3": {"r²SCAN+rVV10": [1.86, 1.83], "PBEsol": [2.0, 1.96], "LDA": [1.64, 1.62]}}, "soft_mode_along_a_b_c_per_cm": {"r²SCAN+rVV10": [266, 74, 294], "PBEsol": [125, 41, 154], "LDA": [145, 83, 292]}, "its_share_of_the_ions'_permittivity": {"r²SCAN+rVV10": [0.55, 0.3, 0.2], "PBEsol": [0.14, 0.16, 0.11], "LDA": [0.14, 0.27, 0.23]}, "the_cell's_lowest_and_highest_optical_vibration_per_cm": {"PBEsol": [41, 784]}, "gap_eV": {"r²SCAN+rVV10": 2.59, "PBEsol": 2.21, "LDA": 2.19, "HSE06": 3.76, "dielectric-dependent hybrid": 3.66}, "dielectric-dependent_hybrid's_share_of_exact_exchange": 0.16, "space_group": {"r²SCAN+rVV10": "Cm, barely polar", "PBEsol": "Cm, whose arrangement is itself polar", "LDA": "Cm, barely polar"}, "a_b_c_A": {"r²SCAN+rVV10": [3.746, 3.868, 9.841], "PBEsol": [3.739, 3.863, 9.894], "LDA": [3.714, 3.833, 9.799]}, "angles_deg": {"r²SCAN+rVV10": [90.0, 91.6, 90.0], "PBEsol": [90.0, 91.5, 90.0], "LDA": [90.0, 91.7, 90.0]}, "volume_per_formula_unit_A3": {"r²SCAN+rVV10": 35.64, "PBEsol": 35.71, "LDA": 34.86}, "mean_polar_shift_of_Ti_along_a_b_c_A": {"r²SCAN+rVV10": [-0.005, 0.0, 0.003], "PBEsol": [-0.005, 0.0, 0.005], "LDA": [-0.006, 0.0, 0.003]}, "polarisation_of_the_ions'_shifts_by_formal_charges_uC_per_cm2": {"r²SCAN+rVV10": 0.9, "PBEsol": 1.1, "LDA": 0.9}, "as_a_film": {"normal_along_a_b_c": [0.93, 0.0, 0.37], "mean_stress_in_the_plane_GPa": {"r²SCAN+rVV10": 5.6, "PBEsol": 5.2, "LDA": 5.7}, "energy_over_the_stress-free_cell_meV_per_formula_unit": {"r²SCAN+rVV10": 25.1, "PBEsol": 23.3, "LDA": 25.1}}, "what_explains_them_in_r²SCAN+rVV10": {"by_element": {"Ti": {"mean_bond_A": 1.959, "shortest_bond_A": 1.89, "coordination": 5.9, "largest_shift_A": 0.1, "mean_PBEsol_born_charge_along_a_b_c_e": [6.49, 6.1, 5.49]}, "Sn": {"mean_bond_A": 2.045, "shortest_bond_A": 2.009, "coordination": 6.0, "largest_shift_A": 0.04, "mean_PBEsol_born_charge_along_a_b_c_e": [4.74, 4.74, 4.8]}, "O": {"largest_shift_A": 0.13, "mean_PBEsol_born_charge_along_a_b_c_e": [-3.13, -2.97, -2.7]}}, "framework's_bonds": {"ideal": 48, "lost": 0, "new": 0}, "valence_edge": {"over_the_mean_potential_at_the_oxygen_cores_eV": 122.25, "elements'_shares": {"O": 0.97}}, "conduction_edge": {"over_the_mean_potential_at_the_oxygen_cores_eV": 124.84, "elements'_shares": {"Ti": 0.98}}}, "changes": {"from": "anatase TiO₂ with 1 Sn for Ti in 8 formula units, as a (101) film at 0% biaxial strain", "1000 over the static permittivity normal to the film": {"r²SCAN+rVV10": 3.5, "PBEsol": 3.9, "LDA": 4.4, "methods_agree_on_the_sign": "yes"}, "1000 over the mean static permittivity": {"r²SCAN+rVV10": -6.2, "PBEsol": -7.8, "LDA": -5.6, "methods_agree_on_the_sign": "yes"}, "the permittivity between fields of ±1 MV/cm normal to the film": {"r²SCAN+rVV10": -7.5, "PBEsol": -9.7, "LDA": -7.5, "methods_agree_on_the_sign": "yes"}, "the gap, in eV": {"r²SCAN+rVV10": 0.01, "PBEsol": 0.03, "LDA": 0.03, "HSE06": 0.02, "dielectric-dependent hybrid": 0.02, "methods_agree_on_the_sign": "too close to tell"}}, "r²SCAN+rVV10_structure": {"cell_A": [[3.746, 3.868, -0.056], [3.746, -3.868, -0.056], [0.122, 0.0, -9.84]], "fractional_positions": {"Ti": "0.0044 0.5044 0.4945; 0.2429 0.2473 0.2466; 0.0033 0.0029 0.9966; 0.2436 0.7436 0.7588; 0.7510 0.2510 0.7593; 0.7473 0.7429 0.2466; 0.5029 0.5033 0.9966", "Sn": "0.5049 0.0049 0.4983", "O": "0.9945 0.4945 0.2919; 0.9985 0.4985 0.7122; 0.9969 0.9968 0.7986; 0.4949 0.9949 0.2880; 0.2504 0.2527 0.0419; 0.2479 0.2616 0.4474; 0.4987 0.9987 0.7115; 0.9973 0.9971 0.2020; 0.2440 0.7440 0.5519; 0.2538 0.7538 0.9573; 0.4968 0.4969 0.7986; 0.7617 0.2617 0.5522; 0.7527 0.7504 0.0419; 0.7616 0.7479 0.4474; 0.7529 0.2529 0.9576; 0.4971 0.4973 0.2020"}}, "run_times": ["a search with the learned potential PET-MAD, 2 runs (24 atoms): 65 to 85 s each on 16 vCPUs (AMD EPYC, Intel Xeon).", "PBEsol relaxation in VASP, 5 runs (24 atoms): 91 to 207 s each on 16 vCPUs (AMD EPYC, Intel Xeon).", "PBEsol forces on displaced atoms in VASP, 5 runs (24 atoms): 689 to 1,443 s each on 16 vCPUs (AMD EPYC, Intel Xeon).", "r²SCAN+rVV10 relaxation in VASP, 2 runs (24 atoms): 724 to 1,172 s each on 16 vCPUs (AMD EPYC, Intel Xeon).", "PBEsol permittivity and Born charges by perturbation theory in VASP, 3 runs (24 atoms): 673 to 820 s each on 16 vCPUs (Intel Xeon).", "r²SCAN+rVV10 forces on displaced atoms in VASP, 5 runs (24 atoms): 641 to 1,157 s each on 16 vCPUs (AMD EPYC, Intel Xeon).", "r²SCAN+rVV10 relaxation under constant forces in VASP, 2 runs (24 atoms): 835 to 1,448 s each on 16 vCPUs (AMD EPYC).", "r²SCAN+rVV10 levels on a fine mesh in VASP (24 atoms): 567 s on 16 vCPUs (AMD EPYC).", "PBEsol relaxation under constant forces in VASP, 2 runs (24 atoms): 121 to 217 s each on 16 vCPUs (AMD EPYC, Intel Xeon).", "PBEsol levels on a fine mesh in VASP, 3 runs (24 atoms): 287 to 533 s each on 16 vCPUs (AMD EPYC).", "LDA relaxation in VASP, 2 runs (24 atoms): 120 to 229 s each on 16 vCPUs (AMD EPYC, Intel Xeon).", "LDA forces on displaced atoms in VASP, 3 runs (24 atoms): 250 to 855 s each on 16 vCPUs (AMD EPYC).", "LDA permittivity and Born charges by perturbation theory in VASP (24 atoms): 755 s on 16 vCPUs (AMD EPYC).", "LDA relaxation under constant forces in VASP, 2 runs (24 atoms): 120 to 196 s each on 16 vCPUs (AMD EPYC, Intel Xeon).", "LDA levels on a fine mesh in VASP (24 atoms): 170 s on 16 vCPUs (Intel Xeon).", "HSE06 single point in VASP, 2 runs (24 atoms): 862 to 915 s each on 32 vCPUs (AMD EPYC).", "dielectric-dependent hybrid single point in VASP (24 atoms): 700 s on 32 vCPUs (AMD EPYC)."]}